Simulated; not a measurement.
{"formula": "La3RhBi", "space_group": "Cmcm", "property": "orbital make-up of the electronic states", "method": {"name": "r²SCAN+rVV10, with Löwdin's projections of the states", "program": "our DFT code", "known_error": "In our tests on 61 crystals, our DFT code and VASP agreed within 0.05 eV on a centre and 1 point on a share nine times in ten, but another choice of orbitals often changes a share by 10 to 60% of itself, and typically moves a centre by 0.1 eV, or by 0.3 for an early metal's d and 0.7 for a metal's p."}, "notes": ["Our DFT code projects the states on free atoms' orbitals, made orthogonal by Löwdin's method, and our own script averages over energy, so counts and shares are approximate.", "A shell's centre is the mean energy of the middle 80% of its filled states, over all its element's atoms, and its marks are the means around their 10% and 90% points. Its count includes its share of the bonds, so a formally empty shell has one too.", "Energies are from the Fermi level, and states are counted down to −12 eV, or −17 for La 5d, Bi 6s and Bi 6p. A shell may have gaps between its marks, so its centre is a mean and needn't be a level. Weight in a distant band can pull a mark far out, and the centre too.", "Densities of states are of both spins, and are converged to about 5%, except beside narrow peaks and in dips. Those at the Fermi level are averaged over about 0.1 eV, so beside a steep edge they take in its tail.", "The rest of the states lies in shells that aren't named, such as most elements' outer s, or in no orbital, as between the atoms. Most metals' empty p shells aren't projected on, so their neighbours' counts and shares take in part of that weight.", "The d shell of La is wide enough to take in part of the neighbours' states, so its weight in the filled states and at the Fermi level can be too high.", "The f shell of La is empty in the free atom, so its count is mixed in from other states, and its weight in the filled states and at the Fermi level depends much on the projection.", "These states are calculated without spin–orbit coupling, which would split Bi 6p.", "The remaining notes are on the crystal's structure and ground state.", "r²SCAN+rVV10 can give a metal moments that are too large, or that the real one lacks, and can choose the wrong order."], "caution": "The crystal's structure or ground state is in some doubt; see the notes after the results.", "values": {"filled_shells": {"La 5d": {"electrons_per_atom": 2.1, "centre_eV": -1.91, "lower_mark_eV": -3.9, "upper_mark_eV": -0.2}, "La 4f": {"electrons_per_atom": 0.2, "centre_eV": -1.72, "lower_mark_eV": -3.1, "upper_mark_eV": -0.2}, "Rh 4d": {"electrons_per_atom": 8.3, "centre_eV": -2.79, "lower_mark_eV": -3.3, "upper_mark_eV": -2.0}, "Bi 6s": {"electrons_per_atom": 1.6, "centre_eV": -10.76, "lower_mark_eV": -10.9, "upper_mark_eV": -10.4}, "Bi 6p": {"electrons_per_atom": 3.6, "centre_eV": -2.34, "lower_mark_eV": -3.3, "upper_mark_eV": -1.2}}, "states_at_the_fermi_level_per_eV_per_atom": 0.88, "mean_states_per_eV_per_atom_in_ranges_from_the_fermi_level": {"−1.5 to 0 eV": 0.57, "−0.3 to 0 eV": 0.8, "0 to 0.3 eV": 0.9, "0 to 1.5 eV": 1.1}, "shares_at_the_fermi_level_percent": {"La 5d": 68, "La 4f": 7, "Bi 6p": 6, "Rh 4d": 5, "the rest": 15}, "states_at_the_fermi_level_per_eV_per_atom_of_its_element": {"La 5d": 0.99, "La 4f": 0.097, "Rh 4d": 0.2, "Bi 6s": 0.021, "Bi 6p": 0.24}}, "structure": {"cell": {"a": 4.49, "b": 12.553, "c": 10.983}, "sites": [["La", "4c", 0, 0.0489, 0.25], ["La", "8f", 0, 0.3545, 0.0412], ["Rh", "4a", 0, 0, 0], ["Bi", "4c", 0, 0.7554, 0.25]], "relaxed_in": "r²SCAN+rVV10", "starting_structure": "a calculated one from the Open Quantum Materials Database"}, "ground_state": {"method": "r²SCAN+rVV10", "program": "our DFT code", "energy_above_hull_meV_per_atom": 65, "magnetic_order": "ferromagnetic", "kind_of_order_is_decided_in_this_method": false}, "notes_on_the_results": {"notes": ["Within 1.5 eV of the Fermi level the density of states, per eV and atom and averaged over about 0.1 eV, is highest (1.75) at +1.45 eV. Within 1.5 eV of the Fermi level it is lowest (0.16) at −0.90 eV.", "The remaining notes are on the crystal's structure and ground state.", "The crystal lies 65 meV per atom above another structure of this formula, one from Alexandria in space group Pnma.", "The magnetic order is undecided, since a rougher run with opposed spins, which are slight within the atomic spheres, ended near or below parallel spins and wasn't followed up."]}, "run_times": {"this_property": ["Our DFT code, r²SCAN+rVV10 single point with density of states, 2 runs (10 atoms, 324 k-points, 1,536-point k-mesh for the density of states, spin-polarised): 92 s to 3.4 min each on 16 vCPUs (AMD EPYC)."]}}